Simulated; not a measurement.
{"formula": "YZr2Co2", "space_group": "I4/mmm", "property": "relaxed structure and formation energy", "method": {"name": "r²SCAN", "program": "dft", "known_error": "On magnetic metals in our tests, it missed measured formation enthalpies by 0.08 eV per atom and volumes by 2% on average. Its competing phases and elements may have used any of our builds. Put on one zero, their energies agreed within 0.13 meV per atom in nine of ten, but about one magnetic run in fifty ended in another state."}, "notes": ["A learned potential took the relaxation's first steps, and DFT finished it. No distortion of lower symmetry was looked for, except any that an order of spins or orbitals brings, so the crystal may be unstable against one.", "The hull is built from a list of measured and predicted phases of these elements, in the same method. Most of those were relaxed by a learned potential and then loosely by DFT, which in a few left the potential's cell as it was.", "In our tests the cohesive energies of 22 transition metals missed by 0.4 eV per atom on average, and a compound carries its elements' errors in proportion.", "The states at the Fermi level are averaged over about 0.1 eV.", "The formation energy is relative to hcp Y (ferromagnetic in r²SCAN, unlike the real metal; the moments lower that metal by about 40 meV per Y atom), ω-Zr (lower in r²SCAN than its usual form) and ferromagnetic fcc Co (lower in r²SCAN than its usual form).", "Our list of phases has no other structure of this formula, so none was compared.", "r²SCAN puts the magnetic metals Cr, Fe and Co too low in energy beside many of their compounds, so one that has been made can seem unstable, most of all where that element is among its competing phases. In our tests, the formation energies of CoSb, Co₂P, Zr₂Co, HfCo₂, FeGe, FeSi and Cr₃Si lay about 0.1 to 0.2 eV per atom above measured ones, but those of Pt's alloys with Cr or Fe (CrPt₃, FePt, FePt₃ and Fe₃Pt) lay about as far below."], "caution": "Some of these results are doubtful; see the notes after them.", "structure": {"cell": {"a": 4.409, "c": 10.068}, "sites": [["Y", "2a", 0, 0, 0], ["Zr", "4d", 0, 0.5, 0.25], ["Co", "4e", 0, 0, 0.3912]], "relaxed_in": "r²SCAN", "before_relaxation": {"source": "a calculated one from the Alexandria database", "space_group": "I4/mmm", "cell": {"a": 4.41, "c": 10.186}, "sites": [["Y", "2a", 0, 0, 0], ["Zr", "4d", 0, 0.5, 0.25], ["Co", "4e", 0, 0, 0.3894]]}}, "values": {"formation_energy_eV_per_atom": -0.098, "energy_above_hull_meV_per_atom": 156, "cohesive_energy_eV_per_atom": 5.09, "band_gap_eV": 0.0, "states_at_fermi_level_per_eV_per_atom": 0.55, "unenhanced_sommerfeld_coefficient_mJ_per_K2_per_mol_of_atoms": 1.29, "density_g_per_cm3": 6.6, "volume_Å3_per_atom": 19.57, "magnetic_order": "antiferromagnetic", "kind_of_order_is_decided_in_this_method": false, "net_moment_μB_per_formula_unit": 0.0, "dimensions_of_bonding": 3, "is_polar": false, "nearest_neighbours_Å": {"Co–Co": 2.19, "Zr–Co": 2.62, "Y–Co": 3.3}, "neighbours": {"Y": "8 Co at 3.30 Å and 8 Zr at 3.35 Å", "Zr": "4 Co at 2.62 Å, 4 Zr at 3.12 Å and 4 Y at 3.35 Å [distorted cuboctahedron]", "Co": "1 Co at 2.19 Å, 4 Zr at 2.62 Å and 4 Y at 3.30 Å"}, "lowest_mixture_of_other_formulas": [{"formula": "ZrCo", "space_group": "Pm-3m", "share_of_atoms": 0.8, "formation_energy_eV_per_atom": -0.318, "structure_is_from": "the Materials Project"}, {"formula": "Y", "share_of_atoms": 0.2}], "energy_above_that_mixture_meV_per_atom": 156}, "notes_on_the_results": {"notes": ["The magnetic order is undecided, since the lowest states are too close to rank with confidence. DFT often gives a metal weak moments that the real one lacks, so this one's may not be real."]}, "run_times": {"relaxation_and_ground_state": ["The learned potential PET-OMat, first guess at the structure, which DFT may not use (5 atoms): 9 s on 4 vCPUs (AMD EPYC).", "r²SCAN single point, 13 runs: from 5 s (5 atoms, 5×5×5 k-mesh, spin-polarised) to 26 s (10 atoms, 216 k-points, spin-polarised, light settings) on 4 vCPUs, summing to 2.8 min.", "r²SCAN single point, 3 runs (10 atoms, spin-polarised): from 15 s to 22 s (both of those: 256 k-points, light settings) on 16 vCPUs (AMD EPYC), summing to 56 s.", "r²SCAN relaxation, 3 runs (5 atoms): from 12 s (400 k-points, 5 steps) to 18 s (972 k-points, 4 steps) on 4 vCPUs, summing to 43 s.", "r²SCAN relaxation (10 atoms, 486 k-points, spin-polarised, 5 steps): 32 s on 16 vCPUs (AMD EPYC).", "r²SCAN single point with band energies (10 atoms, 486 k-points, bands at 115 k-points, spin-polarised): 27 s on 16 vCPUs (AMD EPYC).", "Together these used 45 vCPU-minutes."]}}